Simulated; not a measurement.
{"formula": "FeNi2Rh9", "space_group": "P4/mmm", "property": "magnetic ground state among collinear orders", "method": {"name": "r²SCAN", "program": "dft", "known_error": "On metals of V to Ni other than oxides and halides in our tests, it told rightly whether a magnet has a net moment or is an antiferromagnet in 82 of 96, made strong magnets' net moments 14% too large on average, and gave moments to 13 of 22 that have no magnetic order. Its competing phases and elements may have used any of our builds. Put on one zero, their energies agreed within 0.13 meV per atom in nine of ten, but about one magnetic run in fifty ended in another state."}, "notes": ["The moments are spins alone, and a site's is that within a sphere whose radius is about 0.4 of its atom's shortest bond.", "A label such as Rh1 counts that element's sites, in the structure's order.", "Moments that are too large can reverse the polarisation's sign, as they do in iron.", "r²SCAN puts the magnetic metals Cr, Fe and Co too low in energy beside many of their compounds, so one that has been made can seem unstable, most of all where that element is among its competing phases.", "In our tests r²SCAN made most magnetic metals' net moments too large, a few by over half. A weak moment can be several times too large, and even a large one may not be real."], "caution": "Some of these results are doubtful; see the notes after them.", "structure": {"cell": {"a": 3.758, "c": 11.264}, "sites": [["Fe", "1a", 0, 0, 0], ["Ni", "2g", 0, 0, 0.3361], ["Rh", "1c", 0.5, 0.5, 0], ["Rh", "2e", 0, 0.5, 0.5], ["Rh", "2h", 0.5, 0.5, 0.3336], ["Rh", "4i", 0, 0.5, 0.1685]], "relaxed_in": "r²SCAN", "starting_structure": "a calculated one from the Alexandria database"}, "values": {"magnetic_order": "ferromagnetic", "kind_of_order_is_decided_in_this_method": true, "net_moment_μB_per_formula_unit": 9.41, "magnetisation_T": 0.69, "site_moments_μB": {"Fe": 3.37, "Ni": 1.02, "Rh1": 0.44, "Rh2": 0.61, "Rh3": 0.53, "Rh4": 0.43}, "spin_polarisation_at_fermi_level_percent": -26, "list_of_orders": [{"order": "parallel spins", "energy_meV_per_magnetic_atom": 0}, {"order": "spins opposed in none of the Fe–Fe pairs at 3.76 Å and half at 11.28 Å", "energy_meV_per_magnetic_atom": 39}, {"order": "parallel spins on Fe with Ni and Rh2 opposed", "energy_meV_per_magnetic_atom": 56}, {"order": "spins opposed in none of the Fe–Fe pairs at 3.76 Å and all at 11.28 Å", "energy_meV_per_magnetic_atom": 73}, {"order": "spins opposed in all of the Fe–Fe pairs at 3.76 Å and all at 11.28 Å", "energy_meV_per_magnetic_atom": 133}]}, "ground_state": {"method": "r²SCAN", "program": "dft", "energy_above_hull_meV_per_atom": 29}, "notes_on_the_results": {"notes": ["By their coarse meshes of k-points, the list's energies can be several meV off.", "The polarisation is averaged over about 0.1 eV, and is negative since it favours the minority spin.", "This is the lowest state found from nine collinear starts. The list's distances and energies, per Fe or Ni atom, are from rougher runs with fewer k-points, on the structure relaxed from parallel spins. With the two compared states relaxed and with the full k-points, the best other state of short period (spins opposed in none of the pairs at 3.76 Å and all at 11.28 Å) lies 73 meV per Fe or Ni atom higher. An order that turns over less often, as with two layers up and two down, or unevenly, as with one spin in four, lies closer to parallel spins, at +39 meV per Fe or Ni atom in the rougher runs, but isn't counted as the best other state. The list leaves out further states, from +119 up."]}}